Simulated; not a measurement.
{"formula": "Fe2Pt", "space_group": "I4_1/amd", "property": "magnetocrystalline anisotropy and orbital moments", "method": {"name": "r²SCAN with spin–orbit coupling, in the projected form, by second variation, summed by tetrahedra, without the spins' canting", "program": "dft", "known_error": "On 20 ferromagnetic metals in our tests, given their measured structures and orders, it had the measured easy direction for 16 and the anisotropy constant within a factor of two for 10, but another order can reverse its sign. r²SCAN has no unique form for spins that can tilt. On 60 random magnets with small cells, in the DFT code but with smearing, older PAW data and coarser k-meshes, the spin–orbit part in its multicollinear form, which we trust less, differed from the projected form's by a median of 21%, and had the other sign for 6."}, "notes": ["With so heavy an element, second variation can be a third off a self-consistent result.", "The anisotropy is for 0 K, and includes the dipolar energy. We haven't tested the orbital moments against measurements.", "An element's sites are numbered as they come in the structure.", "The remaining notes are on the crystal's structure and ground state.", "r²SCAN puts the magnetic metals Cr, Fe and Co too low in energy beside many of their compounds, so one that has been made can seem unstable, most of all where that element is among its competing phases.", "r²SCAN can give a metal moments that are too large, or that the real one lacks, and can choose the wrong order."], "values": {"anisotropy_constant_MJ_per_m3": -2.86, "anisotropy_energy_meV_per_magnetic_atom": -0.36, "easy_plane_at_right_angles_to": "c", "direction_is_clear_of_the_k_point_error": true, "field_that_turns_it_out_of_the_plane_T": 3.9, "spin_magnetisation_T": 1.85, "orbital_moments_μB": {"spins along c": {"Fe1": 0.076, "Fe2": 0.074, "Pt": 0.088}, "spins along a": {"Fe1": 0.078, "Fe2": 0.073, "Pt": 0.086}}}, "structure": {"origin_choice": 2, "cell": {"a": 3.714, "c": 23.268}, "sites": [["Fe", "8e", 0, 0.25, 0.1241], ["Fe", "8e", 0, 0.25, 0.7903], ["Pt", "8e", 0, 0.25, 0.2937]], "relaxed_in": "r²SCAN", "starting_structure": "a calculated one from the Alexandria database"}, "ground_state": {"method": "r²SCAN", "program": "dft", "energy_above_hull_meV_per_atom": 34, "magnetic_order": "ferromagnetic"}, "notes_on_the_results": {"notes": ["Spin–orbit coupling is added to the collinear state by second variation. In r²SCAN the spin moments within atomic spheres are Fe1 3.11, Fe2 3.14, Pt 0.38 μB. The magnetic atoms are taken to be those of Fe1 and Fe2.", "The spins lie in the plane at right angles to c. Along c they cost 0.359 meV per magnetic atom more, so K = −2.86 MJ/m³, to within about 0.17 from the k-points and how they are summed.", "In meV per magnetic atom, the energy along a less that along c is made of −0.339 from spin–orbit coupling in second variation with smearing, −0.021 from removing the smearing and +0.001 from the dipolar fields between the atoms (without a sample's shape). Half the change in each element's spin–orbit energy is Fe +0.062, Pt −0.388. That splits what two elements cause together equally between them, and would add up to the first part if second order were exact.", "Orbital moments are means over a site's atoms, projected on orthogonalised (Löwdin) atomic orbitals, in second variation, and positive where parallel to the atom's spin.", "As a magnet it has no easy axis, and so no magnetic hardness.", "The dipolar part is summed over the spin density of the run without spin–orbit coupling. It leaves out each atom's field on itself, taking an atom to be all the points that lie nearest to it.", "In its projected form, r²SCAN sees the spin density only along the direction that is being tested, so a tilt of the spins away from that direction has no exchange field. Symmetry lets the spins cant when they lie along some of these directions. The projected form leaves out the energy of that canting, which can exceed the whole anisotropy, and reverse its sign.", "The finest k-mesh has 2,304 points. The directions' energies are summed on it by tetrahedra, which have no smearing but converge more slowly with the k-mesh. The density, the spin and orbital moments and the elements' shares have a Gaussian smearing of 0.1 eV. The PAW data and the cutoff, of 627 eV, are the defaults of the DFT code."]}, "run_times": {"this_property": ["r²SCAN single point (12 atoms, 288 k-points, spin-polarised): 32 s on 4 vCPUs (Intel Xeon).", "NumPy and SciPy, dipolar sum over the spin density: 6 s on 4 vCPUs (Intel Xeon).", "r²SCAN single point with force-theorem magnetic anisotropy, continued from the converged state (12 atoms, 288 k-points, 2,304-point k-mesh for the non-self-consistent bands, spin-polarised): 4.9 min on 4 vCPUs (Intel Xeon).", "Together these used 22 vCPU-minutes."]}}